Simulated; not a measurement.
{"formula": "Ni2TiAl", "space_group": "Fm-3m", "property": "optical response and colour of a metal", "method": {"name": "r²SCAN", "program": "dft", "known_error": "In our tests on 21 metals, its reflectance near 633 nm missed the measured one by 4 percentage points in the median, but by 19 to 28 in copper, TiN and AuAl₂, and in an earlier test by 38 in VN."}, "notes": ["The spectrum is that of independent particles, without local fields or spin–orbit coupling. The free electrons' damping isn't calculated, but taken as 0.1 eV. The transitions between bands are smeared by 0.1 eV, and their lifetimes, which would smooth peaks and dips, are left out.", "A reflectance is a flat surface's at normal incidence, and the colour is that of its mirror reflection in daylight. They and ε are means over polarisations. The film is free-standing and has that mean ε, and the sunlight is AM1.5G. The sphere is far smaller than the wavelength, and a value for a range is a mean over photon energy. The dip is the lowest clear local minimum from 390 to 750 nm, and its place is only rough.", "The lowest plasmon is taken as the first energy at which ε₁ rises through zero with an ε₂ under 2, or under 5 if that zero is sharp. The strongest peak of energy loss can lie far higher. Over 8 eV ε₁ often grazes zero, so the plasmon can be many eV wide, and another zero could have counted. Its energy hasn't been tested against measurement."], "structure": {"cell": {"a": 5.847}, "sites": [["Ni", "8c", 0.25, 0.25, 0.25], ["Ti", "4a", 0, 0, 0], ["Al", "4b", 0.5, 0.5, 0.5]], "relaxed_in": "r²SCAN", "starting_structure": "a calculated one from the Materials Project"}, "values": {"unscreened_plasma_energy_of_free_electrons_eV": 4.35, "lowest_plasmon_eV": 16.42, "interband_onset_eV": null, "reflectance_percent": {"450 nm": 44, "550 nm": 51, "633 nm": 43, "650 nm": 43}, "permittivity_at_633_nm": {"ε1": 9.8, "ε2": 15}, "dip_in_reflectance": {"wavelength_nm": 460, "reflectance_percent": 43}, "interband_ε2": {"0.5 eV": 35, "0.75 eV": 45, "1 eV": 22, "1.25 eV": 12, "1.5 eV": 9.1, "2 eV": 15, "3 eV": 22, "5 eV": 6.1}, "colour_CIELAB": {"L*": 75, "a*": -6, "b*": 3, "C*": 7}, "sunlight_absorbed_by_an_opaque_piece_percent": 48, "daylight_through_a_10_nm_film_percent": 23, "absorption_of_a_small_sphere_in_water_um2_per_um3": {"400 to 700 nm": 10, "700 to 1350 nm": 7.9}, "mean_interband_ε2_from_800_to_2500_nm": 25}, "ground_state": {"method": "r²SCAN", "program": "dft", "energy_above_hull_meV_per_atom": 0, "magnetic_order": "none"}, "notes_on_the_results": {"notes": ["The mean ε₁ first rises through zero at 1.39 eV, but with an ε₂ of 9.8 that is too damped to count as a plasmon. The lowest zero that is sharp, or has little loss, is the plasmon at 16.42 eV.", "Up to 8 eV, the mean ε₂ of the transitions between bands has local peaks of 22 at 2.3 eV, 22 at 3.2 eV and 7.2 at 7.5 eV. It is already over 1 at 0.3 eV, the lowest energy that is looked at, so no onset is given. A clear window, in which it stays under 1 just above the plasmon, is looked for only where the plasmon lies under 5 eV.", "Between 0.5 and 5 eV, a small sphere of it in water absorbs with its most prominent peak at 1.36 eV, where its cross-section for each volume is 14 μm² per μm³ and ε is −1.5 + 10i. By 5 eV that cross-section has risen further, to 86. The sphere's plasmon needs ε₁ near −3.5 and a small ε₂."]}, "run_times": {"this_property": ["r²SCAN single point with independent-particle optics (4 atoms, 11×11×11 k-mesh, 32 empty bands): 77 s on 4 vCPUs (Intel Xeon)."]}}